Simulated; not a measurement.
{"formula": "AlVMoO7", "space_group": "Pnma", "property": "refractive index and optical absorption", "method": {"name": "r²SCAN by independent particles, moved to HSE06's gap, without excitons, local fields, phonons or spin–orbit coupling", "program": "dft", "known_error": "In our tests on 54 crystals with direct gaps over 1.2 eV, it missed the refractive index measured below the gap by 3% on average, while Abbe numbers were about a quarter too high, and absorption near the edge was often only half the measured."}, "notes": ["The onsets share the error of HSE06's gap. In our tests on 25 oxides of early transition metals to which it gave 2 to 4 eV, HSE06 missed the measured gap, mostly an edge of absorption, by 0.4 eV on average, and was usually too wide.", "Coordinates of k are in the reciprocal axes of the conventional cell.", "The remaining notes are on the crystal's structure and ground state.", "In our tests on thirteen oxides of pentavalent V, the gap in r²SCAN was from 13% narrower than the measured one to 30% wider, and more often wider."], "values": {"refractive_index_at_long_wavelengths": 1.95, "electronic_permittivity": 3.8, "refractive_index_at_589_nm": 2.0, "refractive_index_at_589_nm_by_polarisation": {"along a": 1.97, "along b": 2.04, "along c": 1.99}, "birefringence_at_long_wavelengths": 0.057, "birefringence_at_589_nm": 0.073, "abbe_number": 25, "onset_of_direct_absorption_at_1_per_μm_eV": 4.08, "onset_above_band_gap_eV": 0.22, "onset_of_direct_absorption_at_10_per_μm_eV": 4.42, "direct_absorption_at_589_nm_per_μm": 0, "efficiency_of_an_ideal_solar_cell_0.5_μm_thick_by_direct_absorption_percent": 0.0}, "structure": {"cell": {"a": 12.788, "b": 5.372, "c": 8.171}, "sites": [["Al", "4c", 0.1123, 0.25, 0.2346], ["V", "4c", 0.0132, 0.25, 0.5695], ["Mo", "4c", 0.3555, 0.25, 0.454], ["O", "4c", 0.0921, 0.25, 0.7177], ["O", "4c", 0.2468, 0.25, 0.322], ["O", "4c", 0.4731, 0.25, 0.3423], ["O", "8d", 0.07, 0.0209, 0.4026], ["O", "8d", 0.1482, 0.008, 0.0848]], "relaxed_in": "r²SCAN", "starting_structure": "a measured one from the Crystallography Open Database"}, "ground_state": {"method": "r²SCAN", "program": "dft", "energy_above_hull_meV_per_atom": 0, "magnetic_order": "none"}, "notes_on_the_results": {"notes": ["Every transition is moved up by 1.25 eV, which makes the least direct gap 3.86 eV, as in HSE06. That is also its band gap.", "The transition across r²SCAN's least direct gap, at a point near k = (0.33, 0, 0), is forbidden or nearly so: its Kane energy 2|p|²/m is under 0.01 eV. The first transition at that point whose mean Kane energy is 1 eV or more lies 1.11 eV higher.", "Some polarisation reaches 1 per μm at 4.06 eV, and at 4.23 eV all of them do, a spread of 0.17 eV. By axis, it is first reached at 4.07 eV along a, 4.06 eV along b and 4.23 eV along c.", "Up to 11 eV, the mean ε₂, smoothed, has peaks of 1.4 at 4.9 eV, 6.6 at 6.2 eV, 6.5 at 8.4 eV and 3.5 at 10.2 eV."]}, "run_times": {"this_property": ["HSE06 single point with band energies (40 atoms, 30 k-points, bands at 5 k-points): 45 s on 32 vCPUs (AMD EPYC).", "r²SCAN single point with independent-particle optics (40 atoms, 36 k-points, 160 empty bands): 13 min on 4 vCPUs (AMD EPYC).", "r²SCAN single point with independent-particle optics (40 atoms, 36 k-points, 1 k-point for the optics, 103 empty bands): 21 s on 16 vCPUs (AMD EPYC).", "Together these used 82 vCPU-minutes."]}}